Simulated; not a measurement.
{"formula": "Zr2Ni2Si3", "space_group": "Cmcm", "property": "orbital make-up of the electronic states", "method": {"name": "r²SCAN, with Löwdin's projections of the states", "program": "our DFT code", "known_error": "In our tests on 61 crystals, our DFT code and VASP agreed within 0.05 eV on a centre and 1 point on a share nine times in ten, but another choice of orbitals often changes a share by 10 to 60% of itself, and typically moves a centre by 0.1 eV, or by 0.3 for an early metal's d and 0.7 for a metal's p."}, "notes": ["Our DFT code projects the states on free atoms' orbitals, made orthogonal by Löwdin's method, and our own script averages over energy, so counts and shares are approximate.", "A shell's centre is the mean energy of the middle 80% of its filled states, over all its element's atoms, and its marks are the means around their 10% and 90% points. Its count includes its share of the bonds, so a formally empty shell has one too.", "Energies are from the Fermi level, and states are counted down to −12 eV, or −17 for Zr 4d and Si 3p. A shell may have gaps between its marks, so its centre is a mean and needn't be a level. Weight in a distant band can pull a mark far out, and the centre too.", "Densities of states are of both spins, and are converged to about 5%, except beside narrow peaks and in dips. Those at the Fermi level are averaged over about 0.1 eV, so beside a steep edge they take in its tail.", "The rest of the states lies in shells that aren't named, such as most elements' outer s, or in no orbital, as between the atoms. Most metals' empty p shells aren't projected on, so their neighbours' counts and shares take in part of that weight."], "values": {"filled_shells": {"Zr 4d": {"electrons_per_atom": 3.3, "centre_eV": -3.03, "lower_mark_eV": -7.4, "upper_mark_eV": -0.7}, "Ni 3d": {"electrons_per_atom": 8.9, "centre_eV": -2.53, "lower_mark_eV": -4.2, "upper_mark_eV": -1.1}, "Si 3p": {"electrons_per_atom": 3.0, "centre_eV": -4.25, "lower_mark_eV": -7.5, "upper_mark_eV": -1.6}}, "states_at_the_fermi_level_per_eV_per_atom": 0.36, "mean_states_per_eV_per_atom_in_ranges_from_the_fermi_level": {"−1.5 to 0 eV": 0.5, "−0.3 to 0 eV": 0.41, "0 to 0.3 eV": 0.43, "0 to 1.5 eV": 0.45}, "shares_at_the_fermi_level_percent": {"Zr 4d": 45, "Ni 3d": 35, "Si 3p": 14, "the rest": 6}, "states_at_the_fermi_level_per_eV_per_atom_of_its_element": {"Zr 4d": 0.56, "Ni 3d": 0.43, "Si 3p": 0.12}}, "structure": {"cell": {"a": 3.863, "b": 16.564, "c": 6.412}, "sites": [["Zr", "4c", 0, 0.0517, 0.25], ["Zr", "4c", 0, 0.8447, 0.25], ["Ni", "8f", 0, 0.3063, 0.554], ["Si", "4c", 0, 0.2218, 0.25], ["Si", "8f", 0, 0.4347, 0.0627]], "relaxed_in": "r²SCAN", "starting_structure": "a calculated one from the Alexandria database"}, "ground_state": {"method": "r²SCAN", "program": "our DFT code", "energy_above_hull_meV_per_atom": 48, "magnetic_order": "none"}, "notes_on_the_results": {"notes": ["Within 1.5 eV of the Fermi level the density of states, per eV and atom and averaged over about 0.1 eV, is highest (1.08) at the lower end of that range. Within 1.5 eV of the Fermi level it is lowest (0.32) at −0.05 eV."]}, "run_times": {"this_property": ["Our DFT code, r²SCAN single point with density of states (14 atoms, 600 k-points, 3,240-point k-mesh for the density of states): 64 s on 16 vCPUs (AMD EPYC)."]}}